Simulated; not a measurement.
{"material": "amorphous Ni₅₀B₃₈W₁₂", "nominal_atomic_percent": {"B": 38.0, "Ni": 50.0, "W": 12.0}, "how_its_cells_were_made": "The learned potential PET-MAD-S 1.6 cooled 6 melts of about 100 atoms (starting temperature 3400 to 3800 K) at 93 to 100 K/ps, with its pressure corrected to DFT's, to 45% of their starting temperature, and then to 300 K in a few ps. VASP, in r²SCAN at one k-point, without spin, then relaxed each glass's atoms and volume at 0 K. So fast a quench leaves more disorder than a real glass has, and the composition may really crystallise or unmix.", "cell": "Number 4 of 6. One cell's values scatter about the glass's.", "atoms_in_the_cell": {"B": 38, "Ni": 50, "W": 12}, "structure": {"method": "A learned potential's quench, relaxed in r²SCAN by VASP.", "cubic_cell_side_angstrom": 9.804, "positions_angstrom": {"B": [[9.73, 5.98, 6.0], [2.28, 7.86, 4.53], [8.96, 1.33, 9.3], [3.36, 5.6, 7.46], [1.78, 3.36, 1.47], [7.99, 5.25, 0.31], [4.7, 4.67, 1.08], [4.15, 6.12, 1.92], [0.98, 6.81, 0.97], [7.27, 8.54, 0.57], [0.45, 0.58, 2.58], [6.29, 7.44, 7.6], [5.21, 2.39, 9.47], [4.93, 8.69, 7.31], [7.04, 4.66, 5.91], [5.04, 1.97, 5.54], [1.88, 0.51, 7.03], [1.21, 3.61, 9.68], [3.12, 2.07, 2.06], [8.06, 2.82, 8.54], [2.19, 9.8, 0.13], [6.97, 7.52, 2.16], [5.37, 7.64, 5.81], [8.75, 9.4, 0.12], [1.42, 3.75, 6.28], [7.13, 1.37, 2.62], [1.07, 4.22, 4.29], [4.11, 2.64, 8.14], [2.45, 3.22, 4.84], [2.44, 7.12, 8.01], [6.54, 1.25, 6.0], [0.41, 0.92, 4.34], [9.23, 6.51, 7.64], [5.21, 7.32, 2.54], [8.21, 8.56, 4.72], [7.48, 2.88, 1.88], [4.32, 0.66, 2.55], [0.28, 7.23, 2.53]], "Ni": [[0.37, 8.72, 4.01], [4.26, 6.4, 4.09], [6.31, 8.04, 4.08], [3.39, 7.45, 6.17], [4.17, 0.84, 0.55], [3.44, 3.17, 0.38], [6.77, 9.09, 6.33], [5.24, 0.96, 7.86], [5.24, 5.67, 6.41], [0.95, 6.3, 4.38], [8.97, 2.22, 2.96], [7.69, 4.78, 2.23], [2.53, 1.48, 8.64], [2.39, 0.2, 2.27], [0.64, 8.83, 1.19], [2.18, 9.8, 5.12], [3.93, 8.72, 3.58], [3.62, 1.76, 4.08], [0.05, 2.66, 5.29], [0.11, 0.38, 6.26], [0.77, 7.47, 8.93], [5.67, 9.18, 1.8], [0.51, 0.0, 8.65], [3.06, 9.04, 8.06], [4.44, 9.79, 5.79], [8.83, 4.73, 4.49], [4.69, 3.84, 4.81], [0.94, 7.82, 6.39], [2.32, 7.01, 2.61], [9.74, 5.21, 9.26], [1.27, 5.61, 7.34], [2.54, 3.82, 8.01], [8.81, 4.37, 6.97], [0.99, 1.6, 0.78], [6.44, 5.46, 4.17], [8.11, 8.06, 8.43], [3.11, 2.11, 6.39], [2.76, 5.08, 5.54], [5.83, 0.69, 3.96], [7.13, 5.58, 8.25], [1.44, 2.35, 3.23], [7.92, 1.06, 7.48], [5.73, 8.81, 9.16], [8.41, 6.91, 3.49], [8.15, 0.76, 4.79], [8.94, 3.19, 0.51], [4.43, 7.0, 8.37], [4.73, 4.58, 8.64], [6.56, 3.86, 0.21], [8.64, 7.03, 0.97]], "W": [[7.71, 6.77, 5.98], [5.93, 6.48, 0.54], [8.25, 9.36, 2.48], [6.99, 2.95, 4.44], [3.5, 8.1, 0.73], [3.14, 4.35, 2.88], [0.39, 2.48, 7.85], [6.3, 3.16, 7.31], [2.63, 5.61, 0.18], [5.3, 2.74, 2.21], [6.96, 1.16, 0.3], [0.46, 4.98, 2.15]]}}, "density": {"method": "The volume that VASP's r²SCAN gave after the learned potential's quench.", "known_error": "Against 31 measured amorphous metals it was 3% high on average, and its root-mean-square error in a change was 9%.", "g_per_cm3": 9.78}, "resistivity": {"method": "Calculated by the Kubo–Greenwood formula, in r²SCAN without spin, by our plane-wave PAW DFT code, at 500 eV on a shifted 3×3×3 mesh. The formula's delta function is broadened to a half-width of 0.1 eV at 1/e of its height. The conductivity is averaged over the axes. The structure is VASP's relaxed one, with no thermal motion, so the temperature enters only by the Fermi function. Spin–orbit coupling, localisation beyond the cell, and a real sample's impurities, voids and surfaces are left out.", "known_error": "It narrowly missed our bar on 93 measured amorphous metals with under 40% of Mn, Fe and Co. It was about 10% low on average, and the root-mean-square error of the logarithm was 26% (32% among films), against 53% for one constant. By a split made afterwards, the 71 that are based on transition metals give 21% against 28%, with 83% of clearly different pairs in the right order, where our bar is 85%. All ten that measure over 300 µΩ cm came out at 0.4 to 0.7 of that. Only one of the 93 held nitrogen, and none was a boride or phosphide of an early transition metal.", "at_300_k_microohm_cm": 181.0, "at_other_broadenings_microohm_cm": {"0.05 eV": 195.0, "0.2 eV": 180.0, "0.4 eV": 174.0}, "notes_on_the_results": {"cautions": ["Among the checked alloys that were calculated at 100 to 200 µΩ cm, one constant did as well as this method (22%), so a small difference from another such alloy may not be real."]}}, "density_of_states": {"method": "Our sums over the same levels, in r²SCAN without spin, by our plane-wave PAW DFT code, each broadened by exp(−x²/s²) with s = 0.15 eV, and counting both spins.", "known_error": "It wasn't checked against measurements. A measured Sommerfeld coefficient is larger than the bare one, by the electrons' coupling to vibrations and spins.", "at_the_fermi_level_per_ev_and_atom": 0.48}, "run_times": ["r²SCAN ground state and Kubo–Greenwood sums in our DFT code (100 atoms): 102 s on 16 vCPUs (AMD EPYC)."]}